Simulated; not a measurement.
{"formula": "CsYZnSe3", "space_group": "Cmcm", "property": "the band gap in LAK, TASK, mTASK or HLE17, semilocal stand-ins for a hybrid", "method": {"name": "a meta-GGA made for gaps, starting from the crystal as relaxed in r²SCAN+rVV10", "program": "VASP 6.6.1", "settings": {"functional": "HLE17"}, "run_in": "HLE17", "in_general": "Each meta-GGA is self-consistent on the ground state's structure and magnetic order, without spin–orbit coupling. In our tests against measured gaps, mean errors for s–p semiconductors and wide-gap insulators were: TASK +0.1 and −0.5 eV, mTASK +0.4 and +0.5, LAK −0.2 and −2.4, HLE17 −0.3 and −1.7, and r²SCAN −0.6 and −2.5. All were low for oxides with empty d shells, and TASK averaged −0.7 in oxides and fluorides. VASP gives the levels, and our own scripts find the band edges. Any check in GPAW calls Libxc through a wrapper of our own for LAK and HLE17, and makes some of its PAW files afresh.", "caveats": ["HLE17's authors scaled its exchange and correlation empirically, partly to match semiconductors' measured band gaps, and this crystal may have been among those used."]}, "values": {"band_gap_in_HLE17_in_eV": 2.82, "excess_of_the_least_direct_gap_over_the_band_gap_in_HLE17_in_eV": 0.01}, "structure": {"cell": {"a": 4.129, "b": 15.784, "c": 10.908}, "sites": [["Cs", "4c", 0, 0.2589, 0.25], ["Y", "4a", 0, 0, 0], ["Zn", "4c", 0, 0.5409, 0.25], ["Se", "4c", 0, 0.946, 0.25], ["Se", "8f", 0, 0.3807, 0.5587]], "relaxed_in": "r²SCAN+rVV10", "starting_structure": "a measured one from the Crystallography Open Database"}, "notes_on_the_results": {"notes": ["Band gap in HLE17, by VASP, on the structure that r²SCAN+rVV10 gave: 2.82 eV, indirect, from Γ to the zone-boundary point k = (0, 1, 0). The least direct gap is 2.83 eV, at Γ. Here k is in the reciprocal axes of the conventional cell.", "Band gap in r²SCAN+rVV10 itself, by our DFT code in the ground state: 2.55 eV, indirect, from Γ to the zone-boundary point k = (0, 1, 0)."]}, "run_times": {"this_calculation": ["VASP, HLE17 ground state and band-edge search (12 atoms, 48 k-points): 12 min on 16 vCPUs (AMD EPYC)."]}}